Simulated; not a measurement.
{"formula": "CrHPO3·2H2O", "space_group": "P2_12_12_1", "property": "band gap", "method": {"name": "HSE06, without phonons or spin–orbit coupling", "program": "dft", "known_error": "In our tests on 44 magnetic insulators of 3d metals, HSE06 missed the measured gap, mostly an edge of absorption, by 0.7 eV on average, and was usually too wide."}, "notes": ["Excitations within a partly filled d shell can absorb light far below this gap.", "Coordinates of k are in the reciprocal axes of the conventional cell.", "The remaining notes are on the crystal's structure and ground state.", "r²SCAN+U can choose the wrong magnetic order, or give one to a crystal that really has none."], "values": {"band_gap_eV": 4.51, "gap_type": "direct", "valence_top_at": "Γ", "conduction_bottom_at": "Γ", "least_direct_gap_eV": 4.51, "sizes_of_the_largest_moments_within_atomic_spheres_μB": {"Cr": 3.13}}, "structure": {"cell": {"a": 6.755, "b": 7.501, "c": 9.19}, "sites": [["Cr", "4a", 0.2272, 0.034, 0.0934], ["H", "4a", 0.0229, 0.448, 0.1561], ["H", "4a", 0.0709, 0.6455, 0.1784], ["H", "4a", 0.1209, 0.3207, 0.9375], ["H", "4a", 0.1309, 0.6944, 0.8883], ["H", "4a", 0.1926, 0.6228, 0.5341], ["P", "4a", 0.016, 0.3173, 0.6489], ["O", "4a", 0.0048, 0.4699, 0.5382], ["O", "4a", 0.0245, 0.8816, 0.6955], ["O", "4a", 0.0356, 0.0578, 0.3081], ["O", "4a", 0.191, 0.2967, 0.0308], ["O", "4a", 0.217, 0.2237, 0.644]], "relaxed_in": "r²SCAN+U (U = 1 eV on Cr)", "starting_structure": "a calculated one from the Materials Project"}, "ground_state": {"method": "r²SCAN+U", "program": "dft", "energy_above_hull_meV_per_atom": 49, "band_gap_eV": 2.67, "magnetic_order": "antiferromagnetic"}, "notes_on_the_results": {"notes": ["The valence bands are as high at the zone-boundary point k = (0, 0, 0.5), to within 0.01 eV."]}, "run_times": {"this_property": ["HSE06 single point with band energies (48 atoms, 3×3×3 k-mesh, bands at 8 k-points, spin-polarised): 4.2 min on 16 vCPUs (AMD EPYC)."]}}